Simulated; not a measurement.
{"formula": "Ba2BiTaO6", "space_group": "C2/m", "property": "refractive index and optical absorption", "method": {"name": "r²SCAN with spin–orbit coupling, by independent particles, with the shift that would give HSE06's gap without the coupling, and without excitons, local fields or phonons", "program": "dft", "known_error": "In our tests it missed 15 measured gaps of compounds of Tl, Pb or Bi by 0.4 eV on average, mostly too low, and eight refractive indices were 4% too high."}, "notes": ["Each transition is smeared by 0.1 eV, which limits how well an onset is placed.", "The onsets share the error of HSE06's gap. In our tests on 25 oxides of early transition metals to which it gave 2 to 4 eV, HSE06 missed the measured gap, mostly an edge of absorption, by 0.4 eV on average, and was usually too wide.", "The remaining notes are on the crystal's structure and ground state.", "With spin–orbit coupling a gap in r²SCAN is usually too narrow, so it needn't be nearer the real one than the gap without."], "values": {"refractive_index_at_long_wavelengths": 2.24, "electronic_permittivity": 5.02, "refractive_index_at_589_nm": 2.34, "refractive_index_at_589_nm_by_polarisation": {"along b": 2.34, "at 16° from a": 2.34, "at 20° from c": 2.35}, "birefringence_at_long_wavelengths": 0.019, "birefringence_at_589_nm": 0.015, "abbe_number": 14, "onset_of_direct_absorption_at_1_per_μm_eV": 3.05, "onset_above_band_gap_eV": 0.09, "onset_of_direct_absorption_at_10_per_μm_eV": 3.63, "direct_absorption_at_589_nm_per_μm": 0, "efficiency_of_an_ideal_solar_cell_0.5_μm_thick_by_direct_absorption_percent": 3.9}, "structure": {"cell": {"a": 10.462, "b": 6.046, "c": 6.109, "beta": 125.29}, "sites": [["Ba", "4i", 0.2489, 0, 0.7442], ["Bi", "2a", 0, 0, 0], ["Ta", "2d", 0, 0.5, 0.5], ["O", "4i", 0.2712, 0, 0.2072], ["O", "8j", 0.0347, 0.2678, 0.3073]], "relaxed_in": "r²SCAN", "starting_structure": "a calculated one from the Materials Project"}, "ground_state": {"method": "r²SCAN", "program": "dft", "energy_above_hull_meV_per_atom": 10, "magnetic_order": "none"}, "notes_on_the_results": {"notes": ["Every transition is moved up by 0.71 eV, which without the coupling would make the least direct gap 3.60 eV, as in HSE06. The coupling narrows r²SCAN's least direct gap by 0.59 eV, to 2.30 eV, which the shift makes 3.01 eV. It narrows r²SCAN's band gap by 0.59 eV, and the same change turns the 3.54 eV in HSE06 into 2.95 eV.", "The polarisations' onsets lie close together: their spread, from where one reaches 1 per μm to where all do, is 0.07 eV.", "Up to 10 eV, the mean ε₂, smoothed, has peaks of 2.6 at 3.9 eV, 5.0 at 5.2 eV, 7.6 at 6.7 eV and 4.8 at 9.4 eV.", "Sunlight (AM1.5G) offers 2.1 mA/cm² above the band gap of 2.95 eV, of which a film 500 nm thick on a mirror, with no reflection at its front, absorbs 1.6. With only the radiative loss of a perfect absorber with that gap, a film's efficiency would be 3.9%.", "Without the coupling, by the same functional and shift, absorption would reach 1 per μm at 3.73 eV, which is 0.19 eV above its band gap of 3.54 eV; the spread between polarisations would be 0.20 eV; the index at 589 nm would be 2.27; the Abbe number would be 21.5; a film's efficiency would be 0.6%.", "The remaining notes are on the crystal's structure and ground state.", "Without spin–orbit coupling, a wide gap in r²SCAN of an oxide of Bi is typically within about 10% of the measured edge of absorption."]}, "run_times": {"this_property": ["r²SCAN single point (10 atoms, 4×4×4 k-mesh): 8 s on 4 vCPUs (AMD EPYC).", "HSE06 single point with band energies (10 atoms, 4×4×4 k-mesh, bands at 1 k-point): 40 s on 16 vCPUs (Intel Xeon).", "r²SCAN+SOC single point with band energies (10 atoms, 4×4×4 k-mesh, with a search for the band edges): 65 s on 16 vCPUs (AMD EPYC).", "r²SCAN+SOC single point with independent-particle optics (10 atoms, 5×5×5 k-mesh, 10×10×10 k-mesh for the optics, 98 empty bands): 6.6 min on 16 vCPUs (AMD EPYC).", "r²SCAN single point with independent-particle optics (10 atoms, 5×5×5 k-mesh, 10×10×10 k-mesh for the optics, 49 empty bands): 34 s on 16 vCPUs (AMD EPYC).", "r²SCAN single point with independent-particle optics (10 atoms, 5×5×5 k-mesh, 49 empty bands): 6.1 min on 4 vCPUs (AMD EPYC).", "Together these used 2.8 vCPU-hours."]}}